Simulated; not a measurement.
{"formula": "SrBiPtO6", "space_group": "P312", "property": "orbital make-up of the electronic states", "method": {"name": "r²SCAN, with Löwdin's projections of the states", "program": "our DFT code", "known_error": "In our tests on 61 crystals, our DFT code and VASP agreed within 0.05 eV on a centre and 1 point on a share nine times in ten, but another choice of orbitals often changes a share by 10 to 60% of itself, and typically moves a centre by 0.1 eV, or by 0.3 for an early metal's d and 0.7 for a metal's p."}, "notes": ["Our DFT code projects the states on free atoms' orbitals, made orthogonal by Löwdin's method, and our own script averages over energy, so counts and shares are approximate.", "A shell's centre is the mean energy of the middle 80% of its filled states, over all its element's atoms, and its marks are the means around their 10% and 90% points. Its count includes its share of the bonds, so a formally empty shell has one too.", "What a shell has below the lowest energy that is counted, as in the 2s bands of N, O and F, is left out, so its count can be short.", "Energies are from the Fermi level, and states are counted down to −12 eV, or −17 for Bi 6s. A shell may have gaps between its marks, so its centre is a mean and needn't be a level. Weight in a distant band can pull a mark far out, and the centre too.", "Densities of states are of both spins, and are converged to about 5%, except beside narrow peaks and in dips. Those at the Fermi level are averaged over about 0.1 eV, so beside a steep edge they take in its tail.", "The rest of the states lies in shells that aren't named, such as most elements' outer s, or in no orbital, as between the atoms. Most metals' empty p shells aren't projected on, so their neighbours' counts and shares take in part of that weight.", "The empty d shell of Sr is projected on for the shares, and not for the counts.", "The d shell of Sr is wide enough to take in part of the neighbours' states, so its weight at the Fermi level can be too high.", "These states are calculated without spin–orbit coupling, which would split Bi 6p and Pt 5d.", "The remaining notes are on the crystal's structure and ground state.", "Without a U, r²SCAN can turn an insulating oxide or halide with moments into a metal.", "The magnetic orders were compared without spin–orbit coupling, which is strong on Pt, and can change which is lowest.", "r²SCAN can give a metal moments that are too large, or that the real one lacks, and can choose the wrong order."], "caution": "The crystal's structure or ground state is in some doubt; see the notes after the results.", "structure": {"cell": {"a": 5.427, "c": 5.317}, "sites": [["Sr", "1a", 0, 0, 0], ["Bi", "1d", "1/3", "2/3", 0.5], ["Pt", "1f", "2/3", "1/3", 0.5], ["O", "6l", 0.3767, 0.0229, 0.7074]], "relaxed_in": "r²SCAN", "starting_structure": "a calculated one from the Alexandria database"}, "values": {"filled_shells": {"Bi 6s": {"electrons_per_atom": 1.1, "centre_eV": -8.99, "lower_mark_eV": -9.5, "upper_mark_eV": -4.3}, "Bi 6p": {"electrons_per_atom": 1.1, "centre_eV": -4.34, "lower_mark_eV": -6.4, "upper_mark_eV": -1.8}, "Pt 5d": {"electrons_per_atom": 7.2, "centre_eV": -4.44, "lower_mark_eV": -6.3, "upper_mark_eV": -0.4}, "O 2p": {"electrons_per_atom": 4.9, "centre_eV": -2.74, "lower_mark_eV": -5.9, "upper_mark_eV": -0.8}}, "states_at_the_fermi_level_per_eV_per_atom": 0.43, "mean_states_per_eV_per_atom_in_ranges_from_the_fermi_level": {"−1.5 to 0 eV": 0.73, "−0.3 to 0 eV": 0.6, "0 to 0.3 eV": 0.37, "0 to 1.5 eV": 0.074}, "shares_at_the_fermi_level_percent": {"O 2p": 62, "Pt 5d": 33, "Sr 4d": 1, "Bi 6p": 1, "the rest": 2}, "states_at_the_fermi_level_per_eV_per_atom_of_its_element": {"Sr 4d": 0.049, "Bi 6s": 0.018, "Bi 6p": 0.041, "Pt 5d": 1.28, "O 2p": 0.41}}, "ground_state": {"method": "r²SCAN", "program": "our DFT code", "energy_above_hull_meV_per_atom": 53, "magnetic_order": "ferromagnetic"}, "notes_on_the_results": {"notes": ["Within 1.5 eV of the Fermi level the density of states, per eV and atom and averaged over about 0.1 eV, is highest (1.20) at −1.35 eV. It stays above half of that from −2.73 to −0.93 eV, which reaches beyond those 1.5 eV. Within 1.5 eV of the Fermi level it is lowest (0.000) at +1.05 eV.", "The remaining notes are on the crystal's structure and ground state.", "The Pt ions lie on a symmetry axis and, by a rough count from the net moment, may have their d level partly filled. Uniform strains that split it led to no clearly lower state, but no run started from a Jahn–Teller distortion that alternates from ion to ion. So r²SCAN could have missed a gap that needs such a distortion, or an order of the orbitals or charges.", "Spin–orbit coupling takes the ground state's density of states at the Fermi level from 0.43 to 0.57 per eV per atom."]}, "run_times": {"this_property": ["Our DFT code, r²SCAN single point with density of states, 2 runs (9 atoms, 448 k-points, 2,548-point k-mesh for the density of states, spin-polarised): 57 to 76 s each on 16 vCPUs (AMD EPYC).", "Of these, the runs added for the analysis of the shells (methods run: r²SCAN) used 15 vCPU-minutes.", "Of these, the runs added for the analysis of the Fermi level (methods run: r²SCAN) used 20 vCPU-minutes.", "A calculation may also rest on runs that weren't added for it."]}}